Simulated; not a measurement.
{"formula": "Sc3Mg", "space_group": "Immm", "property": "plasma frequency and Fermi velocity", "method": {"name": "r²SCAN", "program": "The DFT code and BoltzTraP2 26.3.1", "known_error": "In our tests on 28 metals, its plasma frequencies missed the measured ones by 13% in the median and were mostly too high, most of all in the magnets Fe and FeSn, at 1.7 and 2.6 times the measured."}, "notes": ["BoltzTraP2 interpolated the bands from 408 irreducible k-points. The sums over the Fermi surface are at 300 K, without spin–orbit coupling. The plasma frequency is Drude's, unscreened. All electrons are taken to have one mean free path λ, which isn't calculated. Correlations that make electrons heavier are left out."], "caution": "The crystal's structure or ground state is in some doubt; see the notes after the results.", "values": {"plasma_frequency_eV": 2.46, "rms_fermi_velocity_1e5_m_per_s": 2.48, "resistivity_times_mean_free_path_1e-16_ohm_m2": 21.5, "lowest_plasma_frequency_eV": 2.1, "highest_plasma_frequency_eV": 2.93, "resistivity_times_mean_free_path_along_best_axis_1e-16_ohm_m2": 16.1, "resistivity_times_mean_free_path_along_worst_axis_1e-16_ohm_m2": 29.0}, "structure": {"cell": {"a": 3.643, "b": 5.013, "c": 10.525}, "sites": [["Sc", "2a", 0, 0, 0], ["Sc", "4j", 0.5, 0, 0.2668], ["Mg", "2c", 0.5, 0.5, 0]], "relaxed_in": "r²SCAN", "starting_structure": "a calculated one from the Alexandria database"}, "ground_state": {"method": "r²SCAN", "program": "dft", "energy_above_hull_meV_per_atom": 43, "magnetic_order": "none"}, "notes_on_the_results": {"notes": ["The plasma frequency is 2.93 eV along a, 2.28 along c and 2.10 along b, with a root mean square of 2.46. On their own k-mesh, these sums have 0.91 states per eV and atom at the Fermi level.", "The resistivity times λ is 16.1 × 10⁻¹⁶ Ω m² along a, 23.4 along c and 29.0 along b, with a harmonic mean of 21.5.", "The remaining notes are on the crystal's structure and ground state.", "Another structure of this formula, one from Alexandria in space group P4/mmm, lies 20 meV per atom below the crystal."]}, "run_times": {"this_property": ["r²SCAN single point with band energies, 3 runs (4 atoms, 480 k-points): from 16 s (bands at 162 k-points) to 26 s (bands at 320 k-points) on 4 vCPUs (Intel Xeon), summing to 63 s.", "BoltzTraP2, band interpolation and Boltzmann transport, 2 runs (4 atoms, 5 bands): 3 s (162 irreducible k-points) and 4 s (408 irreducible k-points) on 4 vCPUs (AMD EPYC).", "Together these used 4.7 vCPU-minutes."]}}